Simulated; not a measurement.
{"material": "β-Al₀.₇₅Ga₁.₂₅O₃/β-Al₀.₂₅Ga₁.₇₅O₃ on β-Al₀.₂₅Ga₁.₇₅O₃(−201)", "family": "junctions of β-Ga₂O₃'s alloys", "design": {"substrate": "beta-Al0.25Ga1.75O3", "face": "-201", "first": "beta-Al0.75Ga1.25O3", "second": "beta-Al0.25Ga1.75O3"}, "junction": "β-Al₀.₇₅Ga₁.₂₅O₃/β-Al₀.₂₅Ga₁.₇₅O₃ on β-Al₀.₂₅Ga₁.₇₅O₃(−201)", "structure": "β-gallia", "substrate": "β-Al₀.₂₅Ga₁.₇₅O₃", "face": "(−201)", "method": {"program": "dft", "version": "0.2.0 for most permittivities and relaxations of superlattices", "settings": "PAW at 520 eV. Each layer is relaxed in r²SCAN as a strained bulk crystal. Its band edges are those of a dielectric-dependent hybrid, which is PBE0 with its share of exact exchange set once to the inverse of the layer's electronic permittivity in r²SCAN. r²SCAN adds the shifts from a finer k-mesh and from spin–orbit coupling. The potentials at the atoms of an r²SCAN superlattice line up the two layers, whose middles are held while the interfaces relax, and the barriers are the mean of its two interfaces'."}, "check_against_measurements": {"summary": "The barrier for electrons was compared with 10 measured junctions of β-(Al,Ga)₂O₃ on β-Ga₂O₃ (Bhuiyan et al., 2020, 2021 and 2023; Wakabayashi et al., 2018), each a valence offset from photoemission plus measured gaps, with up to 52% Al, which was rounded to eighths. Its mean error was 0.07 eV in a value and 0.12 eV in a change between two junctions, but nine of the ten come from one laboratory and are uncertain by 0.15 to 0.2 eV, and four are on (100), which isn't offered here since its calculated value depends by up to 0.2 eV on where the alloy's cell is cut. The barrier for holes, on which the type of alignment rests, failed its check, and the face's effect, alloys with In or more Al, other substrates and the gaps are unchecked.", "properties": {"barrier for electrons": {"bar": "met", "least_change_taken_as_resolved": "0.2 eV"}}, "failed": {"barrier for holes": "an error in a change of 0.133 eV, against a bar of 0.06 and 0.125 for predicting no change"}}, "warnings": "An alloy is one small ordered cell, the interfaces are undoped, and the atoms don't vibrate. Whether a layer could be grown, or would relax its strain, separate or take another structure, is untested.", "definitions": "The barrier for electrons is the second layer's conduction edge less the first's, and that for holes is the first's valence edge less the second's. Of the four methods, the last is the result, and the only one that the check against measurements speaks of. The substrate only sets the lattice in the plane. Strain is positive under tension, against a lattice that in an alloy is interpolated linearly between calculated ones.", "barriers_from_the_first_layer_into_the_second_eV": {"r²SCAN": {"electrons": -0.368, "holes": 0.017}, "HSE06": {"electrons": -0.344, "holes": 0.006}, "dielectric-dependent hybrid": {"electrons": -0.407, "holes": -0.104}, "that hybrid with spin–orbit coupling": {"electrons": -0.407, "holes": -0.104}}, "calculated_alignment": "straddling (type I)", "layers": [{"material": "β-Al₀.₇₅Ga₁.₂₅O₃", "is_an_ordered_model_of_an_alloy": true, "strains_along_the_cell_vectors_in_the_plane_percent": [0.94, 1.07], "principal_strains_in_the_plane_percent": [0.94, 1.07], "strain_along_the_growth_percent": -0.78, "mean_bonds_A": {"Al–O": 1.947, "Ga–O": 1.998, "Ga–O in tetrahedra": 1.848}, "electronic_permittivity_r2scan": 3.47, "share_of_exact_exchange": 0.289, "orbitals_of_the_edges_r2scan": {"valence": {"O 2p": 0.984, "Ga 3d": 0.01}, "conduction": {"O 2s": 0.307, "O 2p": 0.051, "Al 3s": 0.136, "Ga 4s": 0.497, "Ga 4p": 0.008}}, "gap_eV": {"r²SCAN": 3.55, "HSE06": 4.679, "dielectric-dependent hybrid": 5.817, "that hybrid with spin–orbit coupling": 5.817}, "structure_before_relaxing_A": {"symbols": ["O", "O", "O", "O", "O", "O", "O", "O", "O", "O", "O", "O", "Al", "Al", "Al", "Ga", "Ga", "Ga", "Ga", "Ga"], "cell": [[14.667511, 0.0, 0.0], [0.0, 3.023, 0.0], [3.365011, 0.0, 4.605202]], "positions": [[3.267687, 0.0, 0.999329], [10.601443, 1.5115, 0.999329], [12.987674, 0.0, 1.013145], [5.653919, 1.5115, 1.013145], [8.166814, 0.0, 1.220379], [15.500569, 1.5115, 1.220379], [9.865709, 0.0, 3.384824], [2.531953, 1.5115, 3.384824], [5.044848, 0.0, 3.592058], [12.378604, 1.5115, 3.592058], [14.764835, 0.0, 3.605873], [7.43108, 1.5115, 3.605873], [5.007144, 0.0, 0.027631], [12.3409, 1.5115, 0.027631], [13.025378, 0.0, 4.577571], [5.691623, 1.5115, 4.577571], [14.642965, 0.0, 1.773003], [7.309209, 1.5115, 1.773003], [3.389558, 0.0, 2.832199], [10.723313, 1.5115, 2.832199]]}, "structure_after_relaxing_A": {"symbols": ["O", "O", "O", "O", "O", "O", "O", "O", "O", "O", "O", "O", "Al", "Al", "Al", "Ga", "Ga", "Ga", "Ga", "Ga"], "cell": [[14.667511, 0.0, 0.0], [0.0, 3.023, 0.0], [3.429811, 0.0, 4.596827]], "positions": [[3.347601, -0.0, 0.991423], [10.632115, 1.5115, 0.97944], [12.961628, 0.0, 0.961731], [5.696074, 1.5115, 0.949573], [8.246732, -0.0, 1.173102], [15.502372, 1.5115, 1.213389], [9.895882, 0.0, 3.41426], [2.504552, 1.5115, 3.422813], [5.081046, -0.0, 3.57929], [12.450302, 1.5115, 3.633553], [14.778926, 0.0, 3.632994], [7.526791, 1.5115, 3.603561], [5.028782, -0.0, 0.011759], [12.298306, 1.5115, 0.017785], [13.108822, 0.0, 4.589308], [5.770012, 1.5115, 4.580142], [14.610329, 0.0, 1.768744], [7.355669, 1.5115, 1.738221], [3.393402, -0.0, 2.85734], [10.78388, 1.5115, 2.849846]]}}, {"material": "β-Al₀.₂₅Ga₁.₇₅O₃", "is_an_ordered_model_of_an_alloy": true, "strains_along_the_cell_vectors_in_the_plane_percent": [0.0, 0.0], "principal_strains_in_the_plane_percent": [0.0, 0.0], "strain_along_the_growth_percent": -0.02, "mean_bonds_A": {"Al–O": 1.944, "Ga–O": 1.994, "Ga–O in tetrahedra": 1.844}, "electronic_permittivity_r2scan": 3.66, "share_of_exact_exchange": 0.273, "orbitals_of_the_edges_r2scan": {"valence": {"O 2p": 0.985, "Ga 4p": 0.006, "Ga 3d": 0.006}, "conduction": {"O 2s": 0.314, "O 2p": 0.026, "Al 3s": 0.04, "Ga 4s": 0.607, "Ga 4p": 0.013}}, "gap_eV": {"r²SCAN": 3.2, "HSE06": 4.341, "dielectric-dependent hybrid": 5.305, "that hybrid with spin–orbit coupling": 5.306}, "structure_before_relaxing_A": {"symbols": ["O", "O", "O", "O", "O", "O", "O", "O", "O", "O", "O", "O", "Al", "Ga", "Ga", "Ga", "Ga", "Ga", "Ga", "Ga"], "cell": [[14.667511, 0.0, 0.0], [0.0, 3.023, 0.0], [3.412467, 0.0, 4.671327]], "positions": [[3.277985, 0.0, 1.013678], [10.61174, 1.5115, 1.013678], [12.998115, 0.0, 1.027692], [5.664359, 1.5115, 1.027692], [8.179389, 0.0, 1.237902], [15.513145, 1.5115, 1.237902], [9.900589, 0.0, 3.433425], [2.566833, 1.5115, 3.433425], [5.081864, 0.0, 3.643635], [12.415619, 1.5115, 3.643635], [14.801993, 0.0, 3.657649], [7.468238, 1.5115, 3.657649], [5.007429, 0.0, 0.028028], [12.341184, 1.5115, 0.028028], [13.07255, 0.0, 4.643299], [5.738794, 1.5115, 4.643299], [14.661235, 0.0, 1.798461], [7.327479, 1.5115, 1.798461], [3.418743, 0.0, 2.872866], [10.752499, 1.5115, 2.872866]]}, "structure_after_relaxing_A": {"symbols": ["O", "O", "O", "O", "O", "O", "O", "O", "O", "O", "O", "O", "Al", "Ga", "Ga", "Ga", "Ga", "Ga", "Ga", "Ga"], "cell": [[14.667511, 0.0, 0.0], [0.0, 3.023, 0.0], [3.418365, 0.0, 4.670332]], "positions": [[3.348426, 0.0, 0.992614], [10.602073, 1.5115, 1.027142], [13.016081, 0.0, 1.026206], [5.652694, 1.5115, 0.965812], [8.155614, -0.0, 1.240711], [15.542007, 1.5115, 1.22541], [9.848646, -0.0, 3.478778], [2.58586, 1.5115, 3.43336], [5.116913, 0.0, 3.625175], [12.385878, 1.5115, 3.645268], [14.798627, 0.0, 3.661733], [7.510431, 1.5115, 3.672366], [5.010356, -0.0, 0.008411], [12.346613, 1.5115, 0.019455], [13.047528, -0.0, 4.664963], [5.772477, 1.5115, 4.653606], [14.671639, 0.0, 1.803417], [7.281745, 1.5115, 1.811604], [3.452459, 0.0, 2.855527], [10.712692, 1.5115, 2.891764]]}}], "superlattice": {"thicknesses_A": {"β-Al₀.₂₅Ga₁.₇₅O₃": 14.0, "β-Al₀.₇₅Ga₁.₂₅O₃": 13.8}, "atoms_held": [1, 4, 7, 10, 13, 16, 19, 22, 25, 28, 31, 34, 37, 40, 43, 46, 49, 52, 55, 58, 61, 64, 67, 70, 73, 76, 79, 82, 85, 88, 91, 94, 97, 100, 103, 106, 109, 112, 115, 118], "structure_before_relaxing_A": {"symbols": ["O", "O", "O", "O", "O", "O", "O", "O", "O", "O", "O", "O", "O", "O", "O", "O", "O", "O", "O", "O", "O", "O", "O", "O", "O", "O", "O", "O", "O", "O", "O", "O", "O", "O", "O", "O", "Al", "Al", "Al", "Ga", "Ga", "Ga", "Ga", "Ga", "Ga", "Ga", "Ga", "Ga", "Ga", "Ga", "Ga", "Ga", "Ga", "Ga", "Ga", "Ga", "Ga", "Ga", "Ga", "Ga", "O", "O", "O", "O", "O", "O", "O", "O", "O", "O", "O", "O", "O", "O", "O", "O", "O", "O", "O", "O", "O", "O", "O", "O", "O", "O", "O", "O", "O", "O", "O", "O", "O", "O", "O", "O", "Al", "Al", "Al", "Al", "Al", "Al", "Al", "Al", "Al", "Ga", "Ga", "Ga", "Ga", "Ga", "Ga", "Ga", "Ga", "Ga", "Ga", "Ga", "Ga", "Ga", "Ga", "Ga"], "cell": [[14.667511, 0.0, 0.0], [0.0, 3.023, 0.0], [5.877017, 0.0, 27.801477]], "positions": [[3.348426, 0.0, 0.992614], [6.766791, 0.0, 5.662946], [10.185156, 0.0, 10.333278], [10.602073, 1.5115, 1.027142], [14.020438, 1.5115, 5.697474], [2.771292, 1.5115, 10.367806], [13.016081, 0.0, 1.026206], [1.766935, 0.0, 5.696538], [5.1853, 0.0, 10.36687], [5.652694, 1.5115, 0.965812], [9.071059, 1.5115, 5.636144], [12.489424, 1.5115, 10.306476], [8.155614, 0.0, 1.240711], [11.573979, 0.0, 5.911043], [14.992344, 0.0, 10.581375], [0.874496, 1.5115, 1.22541], [4.292861, 1.5115, 5.895742], [7.711226, 1.5115, 10.566074], [9.848646, 0.0, 3.478778], [13.267011, 0.0, 8.14911], [16.685376, 0.0, 12.819442], [2.58586, 1.5115, 3.43336], [6.004225, 1.5115, 8.103692], [9.42259, 1.5115, 12.774024], [5.116913, 0.0, 3.625175], [8.535278, 0.0, 8.295507], [11.953643, 0.0, 12.965839], [12.385878, 1.5115, 3.645268], [15.804243, 1.5115, 8.3156], [4.555097, 1.5115, 12.985932], [14.798627, 0.0, 3.661733], [3.549481, 0.0, 8.332065], [6.967846, 0.0, 13.002397], [7.510431, 1.5115, 3.672366], [10.928796, 1.5115, 8.342698], [14.347161, 1.5115, 13.01303], [5.010356, 0.0, 0.008411], [8.428721, 0.0, 4.678743], [11.847086, 0.0, 9.349075], [12.346613, 1.5115, 0.019455], [1.097467, 1.5115, 4.689787], [4.515832, 1.5115, 9.360119], [13.047528, 0.0, 4.664963], [16.465893, 0.0, 9.335295], [5.216747, 0.0, 14.005627], [5.772477, 1.5115, 4.653606], [9.190842, 1.5115, 9.323938], [12.609207, 1.5115, 13.99427], [14.671639, 0.0, 1.803417], [3.422493, 0.0, 6.473749], [6.840858, 0.0, 11.144081], [7.281745, 1.5115, 1.811604], [10.70011, 1.5115, 6.481936], [14.118475, 1.5115, 11.152268], [3.452459, 0.0, 2.855527], [6.870824, 0.0, 7.525859], [10.289189, 0.0, 12.196191], [10.712692, 1.5115, 2.891764], [14.131057, 1.5115, 7.562096], [2.881911, 1.5115, 12.232428], [13.602696, 0.0, 15.002419], [17.032507, 0.0, 19.599246], [5.794807, 0.0, 24.196073], [6.219699, 1.5115, 14.990436], [9.64951, 1.5115, 19.587263], [13.079321, 1.5115, 24.18409], [8.549212, 0.0, 14.972727], [11.979023, 0.0, 19.569554], [15.408834, 0.0, 24.166381], [15.951169, 1.5115, 14.960569], [4.713469, 1.5115, 19.557396], [8.14328, 1.5115, 24.154223], [3.834316, 0.0, 15.184098], [7.264127, 0.0, 19.780925], [10.693938, 0.0, 24.377752], [11.089956, 1.5115, 15.224385], [14.519767, 1.5115, 19.821212], [17.949578, 1.5115, 24.418039], [5.483466, 0.0, 17.425256], [8.913277, 0.0, 22.022083], [12.343088, 0.0, 26.61891], [12.759647, 1.5115, 17.433809], [16.189458, 1.5115, 22.030636], [19.619269, 1.5115, 26.627463], [15.336141, 0.0, 17.590286], [18.765952, 0.0, 22.187113], [7.528252, 0.0, 26.78394], [8.037886, 1.5115, 17.644549], [11.467697, 1.5115, 22.241376], [14.897508, 1.5115, 26.838203], [10.36651, 0.0, 17.64399], [13.796321, 0.0, 22.240817], [17.226132, 0.0, 26.837644], [17.781886, 1.5115, 17.614557], [6.544186, 1.5115, 22.211384], [9.973997, 1.5115, 26.808211], [15.283877, 0.0, 14.022755], [4.046177, 0.0, 18.619582], [7.475988, 0.0, 23.216409], [7.88589, 1.5115, 14.028781], [11.315701, 1.5115, 18.625608], [14.745512, 1.5115, 23.222435], [8.696406, 0.0, 18.600304], [12.126217, 0.0, 23.197131], [15.556028, 0.0, 27.793958], [16.025107, 1.5115, 18.591138], [19.454918, 1.5115, 23.187965], [8.217218, 1.5115, 27.784792], [10.197913, 0.0, 15.77974], [13.627724, 0.0, 20.376567], [17.057535, 0.0, 24.973394], [17.610764, 1.5115, 15.749217], [6.373064, 1.5115, 20.346044], [9.802875, 1.5115, 24.942871], [13.648497, 0.0, 16.868336], [17.078308, 0.0, 21.465163], [5.840608, 0.0, 26.06199], [6.371464, 1.5115, 16.860842], [9.801275, 1.5115, 21.457669], [13.231086, 1.5115, 26.054496]]}, "structure_after_relaxing_A": {"symbols": ["O", "O", "O", "O", "O", "O", "O", "O", "O", "O", "O", "O", "O", "O", "O", "O", "O", "O", "O", "O", "O", "O", "O", "O", "O", "O", "O", "O", "O", "O", "O", "O", "O", "O", "O", "O", "Al", "Al", "Al", "Ga", "Ga", "Ga", "Ga", "Ga", "Ga", "Ga", "Ga", "Ga", "Ga", "Ga", "Ga", "Ga", "Ga", "Ga", "Ga", "Ga", "Ga", "Ga", "Ga", "Ga", "O", "O", "O", "O", "O", "O", "O", "O", "O", "O", "O", "O", "O", "O", "O", "O", "O", "O", "O", "O", "O", "O", "O", "O", "O", "O", "O", "O", "O", "O", "O", "O", "O", "O", "O", "O", "Al", "Al", "Al", "Al", "Al", "Al", "Al", "Al", "Al", "Ga", "Ga", "Ga", "Ga", "Ga", "Ga", "Ga", "Ga", "Ga", "Ga", "Ga", "Ga", "Ga", "Ga", "Ga"], "cell": [[14.667511, 0.0, 0.0], [0.0, 3.023, 0.0], [5.877017, 0.0, 27.801477]], "positions": [[3.36433, 0.0, 0.99932], [6.766791, 0.0, 5.662946], [10.178939, 0.0, 10.343626], [10.550541, 1.5115, 1.030574], [14.020438, 1.5115, 5.697474], [2.773693, 1.5115, 10.3662], [12.985742, 0.0, 1.048818], [1.766935, 0.0, 5.696538], [5.186624, 0.0, 10.367103], [5.684931, 1.5115, 0.97314], [9.071059, 1.5115, 5.636144], [12.489592, 1.5115, 10.303344], [8.209071, 0.0, 1.218059], [11.573979, 0.0, 5.911043], [14.993776, 0.0, 10.581648], [0.864876, 1.5115, 1.232073], [4.292861, 1.5115, 5.895742], [7.708154, 1.5115, 10.556572], [9.85061, 0.0, 3.486381], [13.267011, 0.0, 8.14911], [16.692794, 0.0, 12.812992], [2.583637, 1.5115, 3.432743], [6.004225, 1.5115, 8.103692], [9.367939, 1.5115, 12.793909], [5.115961, 0.0, 3.630341], [8.535278, 0.0, 8.295507], [11.919851, 0.0, 12.961061], [12.383694, 1.5115, 3.644652], [15.804243, 1.5115, 8.3156], [4.584368, 1.5115, 12.962254], [14.795638, 0.0, 3.663627], [3.549481, 0.0, 8.332065], [7.018762, 0.0, 12.997107], [7.516047, 1.5115, 3.663128], [10.928796, 1.5115, 8.342698], [14.333277, 1.5115, 13.008074], [5.033209, 0.0, 0.020407], [8.428721, 0.0, 4.678743], [11.845845, 0.0, 9.352661], [12.303057, 1.5115, 0.046858], [1.097467, 1.5115, 4.689787], [4.517026, 1.5115, 9.359141], [13.04624, 0.0, 4.665296], [16.465893, 0.0, 9.335295], [5.260527, 0.0, 13.97632], [5.774083, 1.5115, 4.650101], [9.190842, 1.5115, 9.323938], [12.588288, 1.5115, 13.982602], [14.656669, 0.0, 1.806402], [3.422493, 0.0, 6.473749], [6.843948, 0.0, 11.141458], [7.327669, 1.5115, 1.79625], [10.70011, 1.5115, 6.481936], [14.117668, 1.5115, 11.145704], [3.453353, 0.0, 2.862972], [6.870824, 0.0, 7.525859], [10.244247, 0.0, 12.210959], [10.709002, 1.5115, 2.892999], [14.131057, 1.5115, 7.562096], [2.895739, 1.5115, 12.229318], [13.587317, 0.0, 14.996114], [17.032507, 0.0, 19.599246], [5.801701, 0.0, 24.185592], [6.273692, 1.5115, 14.986068], [9.64951, 1.5115, 19.587263], [13.077339, 1.5115, 24.185764], [8.585101, 0.0, 14.94583], [11.979023, 0.0, 19.569554], [15.407908, 0.0, 24.166548], [15.917063, 1.5115, 14.952631], [4.713469, 1.5115, 19.557396], [8.143057, 1.5115, 24.156382], [3.77756, 0.0, 15.20605], [7.264127, 0.0, 19.780925], [10.692366, 0.0, 24.377039], [11.102674, 1.5115, 15.219211], [14.519767, 1.5115, 19.821212], [17.953136, 1.5115, 24.429224], [5.480983, 0.0, 17.416213], [8.913277, 0.0, 22.022083], [12.332749, 0.0, 26.624496], [12.761979, 1.5115, 17.434828], [16.189458, 1.5115, 22.030636], [19.6768, 1.5115, 26.60775], [15.337147, 0.0, 17.58591], [18.765952, 0.0, 22.187113], [7.563553, 0.0, 26.789172], [8.039834, 1.5115, 17.644607], [11.467697, 1.5115, 22.241376], [14.862854, 1.5115, 26.866163], [10.369124, 0.0, 17.642302], [13.796321, 0.0, 22.240817], [17.172681, 0.0, 26.844048], [17.775534, 1.5115, 17.62366], [6.544186, 1.5115, 22.211384], [9.987023, 1.5115, 26.812803], [15.259652, 0.0, 14.009835], [4.046177, 0.0, 18.619582], [7.477263, 0.0, 23.212295], [7.932589, 1.5115, 13.99931], [11.315701, 1.5115, 18.625608], [14.744555, 1.5115, 23.223822], [8.697422, 0.0, 18.599748], [12.126217, 0.0, 23.197131], [15.509008, 0.0, 27.825373], [16.023437, 1.5115, 18.595244], [19.454918, 1.5115, 23.187965], [8.239121, 1.5115, 27.797525], [10.21465, 0.0, 15.776416], [13.627724, 0.0, 20.376567], [17.054323, 0.0, 24.977687], [17.562287, 1.5115, 15.764555], [6.373064, 1.5115, 20.346044], [9.803238, 1.5115, 24.948849], [13.64803, 0.0, 16.861385], [17.078308, 0.0, 21.465163], [5.887901, 0.0, 26.047084], [6.375279, 1.5115, 16.858041], [9.801275, 1.5115, 21.457669], [13.215325, 1.5115, 26.058364]]}}, "run_times": ["r²SCAN relaxation of a strained layer in the DFT code, 2 runs (20 atoms): 23 to 31 s each on 16 vCPUs (AMD EPYC).", "r²SCAN bands and permittivity of a strained layer in the DFT code, 2 runs (20 atoms): 127 to 170 s each on 16 vCPUs (AMD EPYC).", "r²SCAN, HSE06, dielectric-dependent hybrid and spin–orbit levels of a strained layer in the DFT code, 2 runs (20 atoms): 62 to 83 s each on 16 vCPUs (AMD EPYC).", "r²SCAN relaxation of the superlattice (120 atoms): 241 s on 16 vCPUs (AMD EPYC)."]}